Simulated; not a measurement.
{"material": "amorphous SiO₂/largely crystalline HfO₂ with an oxide layer of 75% P and 25% Ta", "family": "dipole layers between amorphous silica and largely crystalline hafnia", "design": {"dopant": "Ta", "codopant": "P", "share": 75}, "added_cations_1e14_per_cm2": {"P": 5.44, "Ta": 1.81}, "method": "Learned potentials made this structure. NEP89 quenched the two films, and PET-MAD relaxed them, and then, with every mass set to 25 u, melted the middle of the stack at 5000 K, held it at 3200 K for 4.5 ps, cooled it to 1400 K in 9 ps and then to 100 K, and relaxed it. r²SCAN at 500 eV (PAW, Γ point, dipole correction) then relaxed it for up to 12 steps, towards 0.12 eV/Å. Atoms tagged 0 stayed where the potentials put them, and those tagged 2 moved as one body. The undoped stacks' and crystalline oxides' values were calculated beforehand in the DFT code, with the same PAW files. A threshold shift is the vacuum step of a blank, which is the same stack with a layer of HfO₂, less this stack's. In trials with P alone, no chain of bonds joined the silica to the hafnia in 3 of 16 cells. The shift of such a cell is that of two separate faces with the oxide between them, and not of a bonded gate stack.", "check_against_measurements": "This method missed its check: for six elements, differences between mean shifts were 0.32 V off, where 0.25 was allowed and predicting no change gives 0.44. That supports a large change's direction, and not its size. The other quantities are unchecked.", "limits": "There is no silicon channel, gate metal or fixed charge, and the layer was put at the interface by hand. The potentials have no explicit long-range electrostatics. PET-MAD's energies favour large dipoles more than r²SCAN's do, so it probably exaggerates differences between layers. The slab's free faces can set its gap. The melt's height is fixed by an assumed volume for each oxide, which the added thickness mostly repeats.", "note": "This is one small glass. Its step scatters from glass to glass by 0.6 to 1.2 V, depending on the layer, so only the mean of many is a prediction. A state's shares are as the DFT code divides it among the atoms, and another division would give other shares.", "zero_of_the_shifts": "The blank only adds HfO₂ to HfO₂, which should shift nothing, yet its vacuum step lies 0.26 ± 0.05 V from that of the stack with no layer, for an unknown cause. So the zero of these shifts is unsure by about that much, and those from the blank were mostly more negative than the measured ones.", "r2SCAN": {"vacuum_step_hafnia_less_silica_eV": 0.104, "slab_gap_eV": 3.557, "highest_filled_state_shares": {"O": 0.95, "Si": 0.0, "Hf": 0.05, "P": 0.0, "Ta": 0.0}, "lowest_empty_state_shares": {"O": 0.36, "Si": 0.01, "Hf": 0.06, "P": 0.02, "Ta": 0.55}, "threshold_shift_V": -1.744, "largest_force_left_eV_per_angstrom": 2.126, "dopants": {"P": {"effective_coordination_number": 3.91, "oxygen_bond_angstrom": 1.537, "share_of_its_oxygens_on_Si": 0.23, "share_of_its_oxygens_on_Hf": 0.45}, "Ta": {"effective_coordination_number": 4.49, "oxygen_bond_angstrom": 1.904, "share_of_its_oxygens_on_Si": 0.11, "share_of_its_oxygens_on_Hf": 0.33}}, "Si_O_Si_bridges": 44, "oxygens_on_one_Si": 8, "O_O_bonds": 0}, "HSE06_on_that_structure": {"vacuum_step_hafnia_less_silica_eV": 0.084, "slab_gap_eV": 4.621}, "structure_from_the_learned_potentials": {"cell_angstrom": [10.5, 10.5, 30.0], "elements": "O O Si O Si O Si O O O O Si O Si O O Si O O O O O O Si O O O O Si O O O Si Si Si O O Si O O Si O Si O O Si Si O O Si O Si Si O Si Si O O O O O O O O O O O Si O O Si Si O O Hf Hf O O O Hf Hf O O O O Hf Hf O Hf O Hf Hf O O O O O O O Hf Hf O O O O O O O O O Hf Hf O O O Hf Hf O O Hf O Hf O O O O Hf O Hf Hf O Hf Hf O O O O O Hf O Hf O O O O O O O O P O Ta O P P O O O O O P P O P Ta O O O O O O O", "tags": "0000110011101101010100000011000010000101101100111010111101000110010010101112212211121221222121112122111121111221121212222122211122211222121212211111111111111111111111111111", "positions_angstrom": [[2.664, 7.051, 7.436], [5.564, 3.476, 7.907], [6.219, 0.589, 6.937], [2.446, 10.055, 8.847], [4.666, 4.749, 12.398], [6.08, 0.395, 10.458], [6.163, 3.412, 6.406], [1.375, 8.033, 5.403], [10.175, 1.612, 12.406], [6.802, 6.404, 9.914], [4.375, 10.379, 17.381], [8.824, 4.387, 7.225], [5.098, 6.181, 11.853], [7.401, 3.061, 12.128], [7.292, 1.156, 8.049], [9.786, 9.481, 12.522], [5.41, 6.345, 5.913], [4.18, 7.175, 9.725], [6.736, 7.254, 5.604], [0.166, 10.497, 10.187], [0.376, 8.959, 7.654], [8.032, 5.595, 7.904], [9.531, 3.603, 8.465], [0.558, 3.048, 8.487], [3.46, 4.846, 8.485], [6.916, 9.828, 6.202], [5.987, 3.823, 12.325], [7.608, 2.45, 10.628], [0.179, 8.973, 6.056], [4.008, 6.889, 5.219], [3.392, 2.081, 8.507], [5.607, 4.732, 5.589], [1.755, 4.226, 11.084], [7.649, 8.38, 6.395], [3.836, 6.4, 8.363], [9.908, 4.815, 6.084], [5.872, 1.86, 5.94], [0.249, 0.191, 11.84], [5.21, 6.528, 7.512], [1.128, 8.157, 10.062], [10.164, 3.145, 13.016], [7.77, 8.082, 8.005], [5.539, 7.088, 10.631], [9.43, 6.808, 9.687], [9.162, 8.438, 5.757], [3.307, 0.58, 7.885], [8.011, 6.79, 8.932], [1.71, 10.432, 12.408], [0.945, 3.922, 12.414], [0.934, 4.253, 5.978], [3.351, 4.231, 11.527], [4.21, 3.451, 8.771], [6.499, 1.742, 9.65], [4.315, 9.929, 12.316], [0.96, 9.478, 9.128], [5.782, 9.92, 11.711], [0.987, 2.714, 5.357], [5.17, 2.751, 9.988], [1.383, 4.032, 7.508], [1.86, 5.415, 5.345], [4.829, 0.07, 7.633], [1.285, 5.665, 10.502], [1.295, 3.135, 9.945], [2.594, 0.757, 6.43], [7.766, 3.491, 6.425], [8.776, 3.852, 12.476], [0.278, 0.039, 5.55], [2.464, 6.873, 5.816], [6.128, 8.472, 11.128], [0.528, 1.597, 7.738], [0.263, 6.908, 10.568], [1.073, 1.298, 6.209], [6.271, 6.606, 14.706], [3.002, 10.013, 15.294], [8.664, 5.245, 20.658], [2.335, 8.642, 24.36], [0.864, 8.645, 22.967], [1.735, 5.375, 19.695], [8.835, 8.654, 22.76], [2.337, 1.64, 24.36], [8.814, 8.669, 20.659], [10.208, 10.058, 21.047], [7.411, 6.989, 20.499], [1.189, 10.394, 24.781], [2.205, 3.206, 20.954], [2.336, 5.138, 24.358], [10.252, 3.392, 23.244], [5.164, 1.643, 19.326], [7.589, 5.144, 24.344], [3.634, 6.891, 24.73], [4.999, 6.893, 23.254], [3.509, 1.651, 20.678], [3.632, 10.392, 24.735], [4.498, 5.293, 19.048], [10.362, 3.438, 14.597], [8.003, 8.787, 16.351], [8.836, 1.643, 22.762], [9.064, 7.714, 14.195], [0.867, 5.141, 22.961], [4.996, 10.393, 23.257], [3.331, 5.017, 20.74], [7.4, 9.815, 19.95], [4.753, 10.385, 21.104], [4.434, 6.853, 21.088], [3.581, 8.647, 22.774], [6.976, 6.666, 17.437], [9.98, 6.867, 21.09], [4.767, 3.494, 20.962], [9.645, 0.096, 17.07], [6.111, 8.644, 22.961], [5.0, 3.392, 23.254], [0.623, 3.485, 19.534], [0.287, 1.598, 19.286], [6.113, 1.641, 22.968], [10.49, 3.464, 17.48], [10.254, 6.893, 23.243], [3.539, 8.743, 20.631], [8.886, 6.896, 24.712], [6.443, 10.391, 24.779], [7.588, 8.644, 24.346], [8.839, 5.145, 22.759], [5.966, 6.713, 19.183], [1.189, 3.393, 24.781], [8.884, 10.396, 24.723], [3.585, 1.64, 22.774], [2.778, 2.943, 18.517], [0.628, 10.231, 19.163], [2.406, 0.071, 20.228], [7.59, 1.642, 24.35], [10.251, 10.396, 23.247], [3.633, 3.388, 24.73], [5.89, 10.338, 18.876], [5.491, 3.572, 18.937], [6.113, 5.144, 22.96], [6.444, 3.396, 24.775], [1.191, 6.89, 24.776], [5.0, 8.49, 19.147], [8.884, 3.394, 24.715], [0.563, 6.825, 18.885], [3.585, 5.139, 22.774], [2.893, 9.248, 13.513], [0.867, 1.644, 22.965], [6.445, 6.895, 24.774], [7.055, 4.589, 19.476], [8.121, 0.371, 15.031], [1.946, 8.128, 19.645], [10.219, 7.05, 12.106], [6.868, 10.13, 12.956], [2.925, 1.674, 16.327], [8.298, 10.308, 16.542], [8.998, 5.52, 15.852], [0.29, 4.576, 16.149], [9.77, 5.248, 19.058], [3.073, 0.12, 16.689], [10.156, 8.134, 13.239], [1.057, 8.213, 13.824], [0.801, 6.224, 16.985], [9.873, 8.499, 18.906], [1.88, 10.19, 17.495], [7.128, 0.374, 17.357], [4.642, 6.42, 14.819], [3.177, 3.068, 17.025], [5.602, 0.876, 14.802], [6.864, 0.716, 14.096], [7.815, 6.943, 15.786], [4.684, 3.361, 17.022], [4.343, 5.08, 13.978], [2.3, 4.02, 16.225], [7.406, 1.96, 13.341], [4.273, 6.307, 16.23], [4.009, 7.569, 14.015], [9.894, 3.643, 21.099]]}, "structure_after_r2SCAN": {"cell_angstrom": [10.5, 10.5, 30.0], "elements": "O O Si O Si O Si O O O O Si O Si O O Si O O O O O O Si O O O O Si O O O Si Si Si O O Si O O Si O Si O O Si Si O O Si O Si Si O Si Si O O O O O O O O O O O Si O O Si Si O O Hf Hf O O O Hf Hf O O O O Hf Hf O Hf O Hf Hf O O O O O O O Hf Hf O O O O O O O O O Hf Hf O O O Hf Hf O O Hf O Hf O O O O Hf O Hf Hf O Hf Hf O O O O O Hf O Hf O O O O O O O O P O Ta O P P O O O O O P P O P Ta O O O O O O O", "tags": "0000110011101101010100000011000010000101101100111010111101000110010010101112212211121221222121112122111121111221121212222122211122211222121212211111111111111111111111111111", "positions_angstrom": [[2.664, 7.051, 7.436], [5.564, 3.476, 7.907], [6.219, 0.589, 6.937], [2.446, 10.055, 8.847], [4.585, 4.752, 12.36], [5.995, 0.384, 10.417], [6.163, 3.412, 6.406], [1.375, 8.033, 5.403], [10.009, 1.606, 12.149], [6.812, 6.425, 9.937], [3.11, 10.531, 17.506], [8.824, 4.387, 7.225], [5.005, 6.194, 11.827], [7.333, 3.126, 12.001], [7.292, 1.156, 8.049], [9.635, 9.43, 12.32], [5.41, 6.345, 5.913], [4.189, 7.203, 9.699], [6.736, 7.254, 5.604], [0.057, 10.449, 10.042], [0.376, 8.959, 7.654], [8.032, 5.595, 7.904], [9.531, 3.603, 8.465], [0.558, 3.048, 8.487], [3.46, 4.846, 8.485], [6.916, 9.828, 6.202], [5.932, 3.883, 12.263], [7.558, 2.469, 10.526], [0.179, 8.973, 6.056], [4.008, 6.889, 5.219], [3.392, 2.081, 8.507], [5.607, 4.732, 5.589], [1.713, 4.188, 11.068], [7.649, 8.38, 6.395], [3.836, 6.4, 8.363], [9.908, 4.815, 6.084], [5.872, 1.86, 5.94], [0.083, 0.17, 11.678], [5.21, 6.528, 7.512], [1.175, 8.138, 10.035], [10.017, 3.107, 12.81], [7.77, 8.082, 8.005], [5.526, 7.102, 10.637], [9.468, 6.821, 9.586], [9.162, 8.438, 5.757], [3.307, 0.58, 7.885], [8.008, 6.79, 8.928], [1.535, 10.432, 12.271], [0.872, 3.883, 12.378], [0.934, 4.253, 5.978], [3.3, 4.204, 11.486], [4.21, 3.451, 8.771], [6.451, 1.717, 9.616], [4.141, 9.853, 12.169], [0.969, 9.455, 9.101], [5.647, 9.921, 11.674], [0.987, 2.714, 5.357], [5.14, 2.746, 9.982], [1.383, 4.032, 7.508], [1.86, 5.415, 5.345], [4.829, 0.07, 7.633], [1.283, 5.615, 10.425], [1.287, 3.085, 9.936], [2.594, 0.757, 6.43], [7.766, 3.491, 6.425], [8.718, 3.924, 12.233], [0.278, 0.039, 5.55], [2.464, 6.873, 5.816], [6.107, 8.479, 11.155], [0.528, 1.597, 7.738], [0.29, 6.875, 10.474], [1.073, 1.298, 6.209], [5.962, 6.79, 14.412], [2.49, 10.109, 15.157], [7.561, 5.145, 20.218], [1.174, 8.511, 23.945], [-0.297, 8.514, 22.552], [0.729, 5.275, 19.277], [7.674, 8.522, 22.344], [1.176, 1.509, 23.944], [7.712, 8.534, 20.265], [9.096, 9.969, 20.641], [6.355, 6.888, 19.891], [0.028, 10.262, 24.366], [1.168, 3.184, 20.655], [1.175, 5.007, 23.942], [9.091, 3.26, 22.829], [4.306, 1.553, 19.153], [6.428, 5.013, 23.929], [2.473, 6.76, 24.315], [3.838, 6.762, 22.839], [2.318, 1.56, 20.209], [2.471, 10.26, 24.32], [3.595, 5.24, 18.651], [10.018, 3.221, 14.399], [7.802, 8.827, 15.873], [7.674, 1.512, 22.347], [8.916, 7.63, 13.933], [-0.294, 5.01, 22.546], [3.835, 10.261, 22.842], [2.358, 4.942, 20.313], [6.387, 9.813, 19.766], [3.713, 10.19, 20.645], [3.24, 6.739, 20.774], [2.42, 8.515, 22.359], [6.672, 6.709, 17.023], [8.896, 6.734, 20.674], [3.712, 3.407, 20.599], [8.528, 0.322, 17.43], [4.95, 8.513, 22.546], [3.839, 3.261, 22.839], [-0.375, 3.431, 19.28], [-0.146, 1.549, 19.006], [4.952, 1.51, 22.552], [9.706, 3.356, 17.185], [9.093, 6.762, 22.828], [2.506, 8.568, 20.216], [7.725, 6.765, 24.297], [5.282, 10.26, 24.364], [6.427, 8.513, 23.931], [7.678, 5.014, 22.344], [5.084, 6.565, 18.372], [0.028, 3.262, 24.366], [7.723, 10.264, 24.308], [2.424, 1.508, 22.358], [2.134, 2.914, 18.291], [-0.376, 10.114, 18.898], [1.322, -0.171, 20.113], [6.429, 1.51, 23.935], [9.09, 10.264, 22.832], [2.472, 3.257, 24.315], [4.841, 10.181, 18.752], [4.512, 3.423, 18.623], [4.952, 5.013, 22.545], [5.283, 3.265, 24.36], [0.03, 6.759, 24.36], [4.044, 8.262, 18.717], [7.722, 3.263, 24.3], [-0.512, 6.742, 18.581], [2.424, 5.008, 22.359], [2.695, 9.296, 13.408], [-0.294, 1.513, 22.55], [5.284, 6.764, 24.359], [6.097, 4.506, 18.88], [7.489, 0.654, 15.15], [0.896, 8.086, 19.131], [10.225, 6.997, 11.989], [6.623, 10.215, 12.972], [1.853, 1.716, 16.097], [7.482, 10.259, 16.486], [8.338, 5.234, 15.276], [-0.435, 4.487, 15.89], [8.744, 5.11, 18.68], [2.025, 0.16, 16.492], [10.04, 8.108, 13.069], [0.895, 8.263, 13.717], [-0.233, 6.252, 16.645], [8.803, 8.389, 18.538], [0.75, 10.138, 16.997], [6.003, -0.217, 17.023], [4.431, 6.459, 14.686], [2.384, 3.029, 16.767], [5.12, 1.325, 14.258], [6.51, 0.952, 13.946], [7.57, 6.921, 15.446], [3.892, 3.183, 16.631], [4.176, 5.092, 13.926], [1.609, 4.141, 16.086], [7.376, 2.008, 13.188], [4.186, 6.335, 16.147], [3.631, 7.543, 14.0], [8.73, 3.479, 20.677]]}, "run_times": ["melt and quench of 2 cells with the learned potential PET-MAD, 64 runs (172 atoms): 2,113 to 5,304 s each on 4 vCPUs (AMD EPYC, Intel Xeon).", "r²SCAN relaxation, 128 runs (172 atoms): 117 to 1,075 s each on 16 vCPUs (AMD EPYC, Intel Xeon).", "HSE06 single point, 4 runs (172 atoms): 440 to 732 s each on 16 vCPUs (AMD EPYC, Intel Xeon)."]}